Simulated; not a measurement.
{"formula": "Hf5TiFe4", "space_group": "P4/mmm", "property": "electric field gradients and quadrupole couplings", "method": {"name": "r²SCAN", "program": "dft", "known_error": "In our tests on 74 crystals, none a known magnet or with a U, 83 quadrupole couplings lay typically 10% from the measured ones, but small ones can be far off, and in four salts with nearly degenerate d orbitals Fe's Mössbauer splittings were mostly 1.6 to 3 times too large."}, "notes": ["The gradients are for atoms at rest. Vzz is the tensor's principal value of largest size. A coupling is the size of eQVzz/h, for the isotope's tabulated quadrupole moment Q (Stone, IAEA, INDC(NDS)-0833, 2021). A site's number counts its element's sites in the structure's order.", "Spin–orbit coupling is left out, which can move the gradients at and beside Hf. In our tests it moved some heavy elements' by next to nothing, and Bi's in Bi₂Se₃ by over half.", "The remaining notes are on the crystal's structure and ground state.", "r²SCAN puts the magnetic metals Cr, Fe and Co too low in energy beside many of their compounds, so one that has been made can seem unstable, most of all where that element is among its competing phases.", "r²SCAN can give a metal moments that are too large, or that the real one lacks, and can choose the wrong order."], "caution": "Some of these results are doubtful; see the notes after them.", "values": {"sites": {"Hf1": {"Vzz_1e21_V_per_m2": null}, "Hf2": {"Vzz_1e21_V_per_m2": 2.65, "asymmetry": 0.15, "isotope": "177Hf", "quadrupole_coupling_size_MHz": 216, "highest_NQR_line_MHz": 46.2}, "Hf3": {"Vzz_1e21_V_per_m2": null}, "Ti": {"Vzz_1e21_V_per_m2": 1.51, "asymmetry": 0.0, "Vzz_axis": "along c", "isotope": "49Ti", "quadrupole_coupling_size_MHz": 9.0, "highest_NQR_line_MHz": 1.93}, "Fe1": {"Vzz_1e21_V_per_m2": 0.42, "asymmetry": 0.0}, "Fe2": {"Vzz_1e21_V_per_m2": -0.29, "asymmetry": 0.0}}}, "structure": {"cell": {"a": 3.163, "c": 16.384}, "sites": [["Hf", "1a", 0, 0, 0], ["Hf", "2g", 0, 0, 0.189], ["Hf", "2g", 0, 0, 0.3778], ["Ti", "1d", 0.5, 0.5, 0.5], ["Fe", "2h", 0.5, 0.5, 0.095], ["Fe", "2h", 0.5, 0.5, 0.2855]], "relaxed_in": "r²SCAN", "starting_structure": "a calculated one from the Alexandria database"}, "ground_state": {"method": "r²SCAN", "program": "dft", "energy_above_hull_meV_per_atom": 78, "magnetic_order": "ferrimagnetic"}, "notes_on_the_results": {"notes": ["In 10²¹ V/m², Vzz comes out as +0.5 (asymmetry 0.61) at Hf1 and +0.27 (asymmetry 0.08) at Hf3. That isn't given as a value, since it changes much with the k-points.", "At Hf2, Fe1 and Fe2, a coarser mesh of k-points may change the gradient by up to a quarter, or by 0.04 × 10²¹ V/m² where it is small.", "The gradients are those of the magnetic state, whose order, uneven filling of the orbitals or slight distortion can give a site a gradient or an asymmetry that the structure's symmetry forbids. Where it makes a site's atoms differ, the largest is given. Vzz runs from +1.32 to +1.51 at Ti, from +0.09 to +0.42 at Fe1 and from −0.29 to +0.21 at Fe2. An NQR line leaves out the hyperfine field of that order, which would split it."]}, "run_times": {"this_property": ["r²SCAN single point with electric field gradients (20 atoms, 588 k-points, spin-polarised): 4.6 min on 16 vCPUs (Intel Xeon).", "r²SCAN single point with electric field gradients (20 atoms, 256 k-points, spin-polarised): 11 min on 4 vCPUs (Intel Xeon).", "Together these used 2.0 vCPU-hours."]}}